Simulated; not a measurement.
{"formula": "K4BeP2", "space_group": "R-3m", "property": "relaxed structure and formation energy", "method": {"name": "r²SCAN+rVV10", "program": "dft", "known_error": "On compounds with a large volume per atom in our tests, it missed measured formation enthalpies by 0.06 eV per atom and volumes by 1.7% on average. Its competing phases and elements may have used one too. Put on one zero, their energies agreed within 0.13 meV per atom in nine of ten, but about one magnetic run in fifty ended in another state."}, "notes": ["A learned potential took the relaxation's first steps, and DFT finished it. No distortion of lower symmetry was looked for, except any that an order of spins or orbitals brings, so the crystal may be unstable against one.", "The hull is built from a list of measured and predicted phases of these elements, in the same method. Most of those were relaxed by a learned potential and then loosely by DFT, which in a few left the potential's cell as it was.", "A label such as K1 counts that element's sites, in the structure's order.", "Our list of phases has no other structure of this formula, so none was compared.", "The gap in r²SCAN+rVV10 is typically 20 to 30% too narrow, by our tests."], "values": {"formation_energy_eV_per_atom": -0.514, "energy_above_hull_meV_per_atom": 0, "cohesive_energy_eV_per_atom": 2.61, "band_gap_eV": 1.53, "gap_is_direct": false, "least_direct_gap_eV": 1.58, "density_g_per_cm3": 1.71, "volume_Å3_per_atom": 31.59, "magnetic_order": "none", "dimensions_of_bonding": 3, "is_polar": false, "nearest_neighbours_Å": {"Be–P": 1.98, "K–P": 3.24}, "neighbours": {"K1": "4 P (1 at 3.24 and 3 at 3.39 Å) [KP₄ tetrahedron]", "K2": "3 P at 3.32 Å [KP₃, with angles of 113°]", "Be": "2 P at 1.98 Å (180° apart)", "P": "1 Be at 1.98 Å and 7 K (1 at 3.24, 3 at 3.32 and 3 at 3.39 Å) [PBeK₇ cube]"}, "shortest_distances_of_other_pairs_Å": {"K–Be": 3.37, "K–K": 3.8}, "lowest_mixture_of_other_formulas": [{"formula": "K3P", "space_group": "P6_3/mmc", "share_of_atoms": 0.571, "formation_energy_eV_per_atom": -0.36, "structure_is_from": "the Materials Project"}, {"formula": "KBeP", "space_group": "Pnma", "share_of_atoms": 0.429, "formation_energy_eV_per_atom": -0.591, "structure_is_from": "OQMD"}], "energy_above_that_mixture_meV_per_atom": -55}, "measured": ["Measured at an unlisted temperature: a = 5.588 Å and c = 25.132 Å (Somer et al., Zeitschrift für Kristallographie 192, 263, 1990; COD 8104383). The relaxed volume is 2.4% smaller. In the measured cell, the relaxed fractional coordinates put every atom within 0.02 Å of its measured place.", "Measured: volume 32.36 Å³/atom (diffraction)."], "structure": {"cell": {"a": 5.529, "c": 25.056}, "sites": [["K", "6c", 0, 0, 0.2085], ["K", "6c", 0, 0, 0.3761], ["Be", "3a", 0, 0, 0], ["P", "6c", 0, 0, 0.0791]], "relaxed_in": "r²SCAN+rVV10", "before_relaxation": {"source": "a measured one from the Crystallography Open Database", "space_group": "R-3m", "cell": {"a": 5.588, "c": 25.132}, "sites": [["K", "6c", 0, 0, 0.2086], ["K", "6c", 0, 0, 0.3766], ["Be", "3a", 0, 0, 0], ["P", "6c", 0, 0, 0.0789]]}}, "notes_on_the_results": {"notes": ["The formation energy is relative to bcc K, hcp Be and black P (measured enthalpies start from red P or else from white P, which lies higher).", "The relaxed crystal is itself among the listed phases, one from the Materials Project, and the Materials Project or the COD lists a sample in its space group.", "No moments survive from a start with parallel spins.", "The band gap is indirect, from the zone-boundary point k = (0.5, 0, 0.5) to Γ. The least direct gap lies at Γ. Here k is in the reciprocal axes of the conventional cell."]}, "run_times": {"relaxation_and_ground_state": ["r²SCAN+rVV10 single point, 2 runs (7 atoms): 5 s (49 k-points, spin-polarised) and 8 s (196 k-points) on 4 vCPUs (AMD EPYC).", "r²SCAN+rVV10 relaxation (7 atoms, 49 k-points, 4 steps): 6 s on 4 vCPUs (AMD EPYC).", "r²SCAN+rVV10 single point with band energies, 2 runs (7 atoms, 49 k-points): 4 s (bands at 9 k-points) and 6 s (bands at 36 k-points) on 4 vCPUs (AMD EPYC).", "Together these used 1.9 vCPU-minutes."]}}